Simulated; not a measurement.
{"material": "Fm-3m Au(111) on Fd-3m LuIr₂(111)", "family": "joints between two conductors", "design": {"substrate": "LuIr2", "film": "Au", "fit": 1}, "method": "One abrupt interface between two stoichiometric slabs in vacuum, at 0 K, with the film strained to the substrate. Indices are on the axes of each space group's standard setting. Each crystal was relaxed beforehand in r²SCAN+rVV10 in VASP. The learned potential PET-MAD ranked its faces and endings, and with D3 chose the arrangement, and but for magnetic metals and some other magnets set the film's thinning and inner displacements and each slab's far face, which DFT holds as they are. r²SCAN+rVV10 in our DFT code (PAW, 480 eV, dipole correction) relaxed up to 6 Å on each side of the interface, and the same atoms of each slab alone, for up to three pairs of endings. The values are those of the pair with the highest work of separation less the cost of its two cuts, which is the potential's less what the bare slabs gain in DFT.", "check_against_measurements": {"summary": "The works were compared with published values for 30 pairs. The 6 pairs of solid elements, whose values rest on estimated surface energies, were 0.27 J/m² off (root mean square), but the 24 of a metal on a carbide, nitride or boride, mostly measured as liquid drops and then raised by 28% (the median by which the solid metals' calculated surface energies exceed their liquids' measured surface tensions), were 1.3 J/m² too high on average, and their differences hardly beat predicting none (1.15 against 1.26 J/m²). The work functions of 41 faces, nearly all of elements, were 0.31 eV off, and 0.11 eV too low on average. Works between other compounds, and the distance, are unchecked. About a fifth of the library was added after this comparison: most of its magnets, ordered alloys and semimetals, every crystal of over 24 atoms, and those with Pr, Nd or a noble gas.", "properties": {"work of separation": {"bar": "missed, with an error in a change of 1.18 J/m², against a bar of 0.45 and 1.44 for predicting no change", "least_change_taken_as_resolved": "1.45 J/m²"}, "contact potential": {"bar": "missed, with an error in a change of 0.41 eV, against a bar of 0.30 and 0.82 for predicting no change", "least_change_taken_as_resolved": "0.45 eV"}}}, "warnings": ["The 4f electrons of Lu are held in the core, as for a trivalent atom, by pslibrary's PAW files with an added f projector that was set by agreement with VASP.", "Nothing tests how far the two crystals would react in time, or whether this interface could be grown. Other faces, endings or oxygen contents can give very different values."], "caution": "Some of these results are doubtful; see the notes after them.", "substrate": {"formula": "LuIr2", "space_group": "Fd-3m", "lattice_lengths_A": [7.431, 7.431, 7.431], "face": "(111)", "cells_in_the_ending": 1, "outer_planes_before_relaxing": "Lu, Ir at 0.5 Å, Lu at 1.1 Å, Ir₃ at 2.7 Å", "on_the_relaxed_bare_face": "each element's outermost atom lies at a depth of 0.0 Å for Lu and 0.4 Å for Ir", "bare_work_function_eV": 4.04}, "film": {"formula": "Au", "space_group": "Fm-3m", "lattice_lengths_A": [4.112, 4.112, 4.112], "face": "(111)", "cells_in_the_ending": 1, "outer_planes_before_relaxing": "Au, Au at 2.4 Å", "note": "The lattice lengths are the unstrained crystal's, and the bare levels the strained film's.", "bare_work_function_eV": 5.12}, "fit": "3 cells of Au(111) on 1 of LuIr₂(111), with [11-2] along [10-1], in 23.9 Å² and 33 atoms; the film is strained by +4.3% and +4.3% in the plane and −5.6% along its normal", "values": {"work_of_separation_J_per_m2": 3.76, "shortest_distance_across_A": 2.74, "contact_potential_eV": 1.09}, "standard_errors": {}, "definitions": {"work_of_separation_J_per_m2": "The energy to part the interface into two relaxed slabs, with the film still strained.", "shortest_distance_across_A": "The shortest distance between an atom of the substrate and one of the film.", "contact_potential_eV": "The film's work function less the substrate's, on the bare faces that join."}, "search": ["the learned potential PET-MAD, with D3's dispersion, relaxed 30 placings of 3 pairs of endings, and has a work of separation of 3.61 J/m² for this one", "LuIr₂ ends, before relaxing and in one cell of its face, in Lu, Ir at 0.5 Å, Lu at 1.1 Å, Ir₃ at 2.7 Å"], "other_endings": ["in the same DFT with LuIr₂ ending in Ir₃, Lu at 1.6 Å, Ir at 2.1 Å, Lu at 2.7 Å, which ranks 0.78 J/m² behind: contact potential −0.39 eV and work of separation 2.96 J/m², with a bare work function of 5.51 eV for LuIr₂ and Au–Ir nearest across (its joined cell's furthest atom, of Au, moved 0.50 Å)", "in the same DFT with LuIr₂ ending in Lu, Ir₃ at 1.6 Å, which ranks 1.00 J/m² behind: contact potential +2.64 eV and work of separation 2.80 J/m², with a bare work function of 2.48 eV for LuIr₂ and Au–Ir nearest across (its joined cell's furthest atom, of Au, moved 0.89 Å)"], "bonding": "shortest distance across 2.74 Å (Au–Ir, the film's atom first); contacts within 1.17 times their covalent radii and 0.7 Å of both atoms' shortest: Au–Ir 12.5 per nm² at 2.74–2.75 Å, Au–Lu 25.1 per nm² at 2.82–3.31 Å", "structure": {"cell_A": [[5.254, 0.0, 0.0], [-2.627, 4.55, 0.0], [0.0, 0.0, 35.84]], "symbols": "Ir Ir Ir Lu Ir Lu Ir Ir Ir Lu Ir Lu Ir Ir Ir Lu Ir Lu Au Au Au Au Au Au Au Au Au Au Au Au Au Au Au", "substrate_atoms": 18, "positions_from_the_learned_potential_A": [[3.97, 0.74, 6.96], [1.3, 0.74, 6.97], [2.63, 3.05, 6.95], [0.0, 3.03, 8.2], [2.63, 1.52, 9.05], [-2.62, 4.55, 9.5], [1.31, 2.28, 11.15], [-1.3, 2.28, 11.14], [0.01, 4.54, 11.14], [0.0, 0.0, 12.75], [-0.0, 3.04, 13.3], [2.63, 1.52, 13.78], [-1.32, 3.79, 15.45], [1.33, 3.79, 15.43], [0.01, 1.5, 15.43], [2.63, 1.5, 16.99], [-0.0, 0.0, 17.62], [0.0, 3.02, 17.92], [2.63, 4.54, 28.89], [0.87, 1.5, 26.61], [4.38, 1.51, 24.37], [2.62, 4.54, 22.19], [1.04, 1.24, 19.85], [2.63, 1.5, 28.89], [3.5, 3.02, 26.61], [1.75, 3.02, 24.37], [2.63, 1.51, 22.17], [3.17, 3.01, 19.82], [-0.0, 3.02, 28.89], [0.87, 4.54, 26.61], [-0.88, 4.54, 24.37], [-0.01, 3.03, 21.95], [3.64, 0.29, 19.83]], "relaxed_positions_A": [[3.97, 0.74, 6.96], [1.3, 0.74, 6.97], [2.63, 3.05, 6.95], [0.0, 3.03, 8.2], [2.63, 1.52, 9.05], [-2.62, 4.55, 9.5], [1.31, 2.28, 11.15], [-1.3, 2.28, 11.14], [0.01, 4.54, 11.14], [0.0, 0.0, 12.75], [-0.01, 3.04, 13.33], [2.63, 1.51, 13.75], [-1.31, 3.79, 15.47], [1.35, 3.79, 15.44], [0.02, 1.5, 15.45], [2.64, 1.52, 16.96], [-0.02, 0.01, 17.63], [0.01, 3.04, 17.97], [2.62, 4.53, 28.88], [0.87, 1.49, 26.6], [4.37, 1.5, 24.36], [2.64, 4.54, 22.21], [1.09, 1.22, 19.83], [2.62, 1.49, 28.88], [3.5, 3.01, 26.6], [1.75, 3.01, 24.36], [2.62, 1.51, 22.19], [3.16, 3.02, 19.84], [-0.0, 3.01, 28.88], [0.87, 4.53, 26.6], [-0.88, 4.53, 24.36], [0.0, 3.02, 21.93], [3.68, 0.32, 19.87]], "largest_force_eV_per_A": 0.018}, "notes_on_the_results": {"known_limit": "Where our DFT code holds a lanthanide's 4f shell in the core, it uses pslibrary's PAW files with an added f projector. That projector was set by agreement with VASP, so a repeat in VASP isn't wholly independent. "}, "run_times": ["structure search with the learned potential PET-MAD and D3 (33 atoms): 93 s on 16 vCPUs (AMD EPYC).", "r²SCAN+rVV10 relaxation of a slab in our DFT code, 6 runs (18 to 33 atoms): 54 to 128 s each on 16 vCPUs (AMD EPYC, Intel Xeon).", "r²SCAN+rVV10 single point of a slab in our DFT code, 6 runs (18 to 33 atoms): 36 to 158 s each on 16 vCPUs (AMD EPYC, Intel Xeon).", "r²SCAN+rVV10 relaxation of a slab in our DFT code (15 atoms): 36 s on 16 vCPUs (AMD EPYC).", "r²SCAN+rVV10 single point of a slab in our DFT code (15 atoms): 28 s on 16 vCPUs (AMD EPYC)."]}